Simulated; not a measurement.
{"formula": "PbMnNpO5", "space_group": "P-1", "property": "relaxed structure and formation energy", "method": {"name": "r²SCAN+U (U = 1.7 eV on Mn and 1 eV on Np)", "program": "dft", "known_error": "On 18 oxides and halides of Np and Pu in our tests, each left out of the fit of its elements' energies, it missed measured formation enthalpies by 0.04 eV per atom on average, but, partly against estimated enthalpies, it put some halides 0.05 to 0.27 too low."}, "notes": ["A learned potential took the relaxation's first steps, and DFT finished it. No distortion of lower symmetry was looked for, except any that an order of spins or orbitals brings, so the crystal may be unstable against one.", "The values with spin–orbit coupling rest on a further run, with no atom moved and the spins started along c. All the others leave it out. Without spin–orbit coupling, the formation energy of a compound of Pb or Bi is probably too low.", "The hull is built from a list of measured and predicted phases of these elements, in the same method. Most of those were relaxed by a learned potential and then loosely by DFT, which in a few left the potential's cell as it was.", "The energies of the metals with a U, and of O₂, F₂ and Cl₂, each have a shift that is fitted to measured formation enthalpies.", "A label such as Np1 counts that element's sites, in the structure's order.", "The formation energy is relative to fcc Pb, Mn's fitted energy, Np's fitted energy and O₂'s fitted energy.", "Our list of phases has no other structure of this formula, so none was compared.", "The moments on neptunium are the spins alone, without the orbital moment, which opposes the spin and is usually as large or larger. The real moments on neptunium, and their order, may be quite different, or they may vanish.", "Neptunium has no stable isotope, so this crystal is radioactive.", "The formation energy isn't corrected for spin–orbit coupling.", "In our tests on oxides, the gap in r²SCAN with a U missed measured ones by 0.5 eV on average, and was about as often too wide as too narrow.", "With spin–orbit coupling a gap in r²SCAN+U is usually too narrow, so it needn't be nearer the real one than the gap without.", "r²SCAN+U can choose the wrong magnetic order, or give one to a crystal that really has none."], "caution": "Some of these results are doubtful; see the notes after them.", "structure": {"cell": {"a": 5.926, "b": 6.326, "c": 7.954, "alpha": 100.39, "beta": 110.08, "gamma": 108.38}, "sites": [["Pb", "2i", 0.081, 0.4432, 0.7575], ["Mn", "2i", 0.3984, 0.0307, 0.7077], ["Np", "1a", 0, 0, 0], ["Np", "1h", 0.5, 0.5, 0.5], ["O", "2i", 0.2058, 0.8507, 0.1718], ["O", "2i", 0.2068, 0.3519, 0.2238], ["O", "2i", 0.2699, 0.093, 0.9089], ["O", "2i", 0.2701, 0.6949, 0.5425], ["O", "2i", 0.2926, 0.2511, 0.5749]], "relaxed_in": "r²SCAN+U (U = 1.7 eV on Mn and 1 eV on Np)", "before_relaxation": {"source": "a calculated one from the Alexandria database", "space_group": "C2/c", "cell": {"a": 7.383, "b": 9.863, "c": 8.176, "beta": 116.4}, "sites": [["Pb", "4e", 0, 0.0607, 0.25], ["Mn", "4e", 0, 0.443, 0.25], ["Np", "4c", 0.25, 0.25, 0], ["O", "4e", 0, 0.8185, 0.25], ["O", "8f", 0.0543, 0.3056, 0.091], ["O", "8f", 0.2437, 0.0505, 0.0945]]}}, "values": {"formation_energy_eV_per_atom": -2.327, "energy_above_hull_meV_per_atom": 108, "band_gap_eV": 1.51, "gap_is_direct": false, "least_direct_gap_eV": 1.53, "density_g_per_cm3": 7.65, "volume_Å3_per_atom": 15.71, "magnetic_order": "ferromagnetic", "kind_of_order_is_decided_in_this_method": true, "net_moment_μB_per_formula_unit": 6.0, "band_gap_with_spin_orbit_eV": 1.26, "dimensions_of_bonding": 3, "is_polar": false, "nearest_neighbours_Å": {"Np–O": 1.95, "Mn–O": 2.02, "Pb–O": 2.34}, "neighbours": {"Pb": "5 O at 2.34 to 2.81 Å [1 more O at 3.04 Å]", "Mn": "4 O (3 at 2.02 and 1 at 2.03 Å) [MnO₄ tetrahedron, angles 97 to 119°]", "Np1 and Np2": "6 O at 1.95 to 2.23 Å [NpO₆ octahedron, uneven bonds, angles 84 to 96°]", "O1 and O5": "1 Mn at 2.02 Å, 1 Np at 1.99 to 2.07 Å and 1 Pb at 2.39 to 2.59 Å", "O2": "2 Np at 2.08 and 2.23 Å (137° apart) and 1 Pb at 2.47 Å", "O3": "1 Np at 1.95 Å and 1 Mn at 2.02 Å", "O4": "1 Mn at 2.03 Å, 1 Np at 2.17 Å and 2 Pb at 2.34 and 2.81 Å"}, "shortest_distances_of_other_pairs_Å": {"Pb–Np": 3.52, "Mn–Np": 3.61, "Pb–Mn": 3.71, "Mn–Mn": 3.88}, "lowest_mixture_of_other_formulas": [{"formula": "PbMnO3", "space_group": "R-3", "share_of_atoms": 0.625, "formation_energy_eV_per_atom": -1.699, "structure_is_from": "Alexandria"}, {"formula": "NpO2", "space_group": "Fm-3m", "share_of_atoms": 0.375, "formation_energy_eV_per_atom": -3.662, "structure_is_from": "the Materials Project"}], "energy_above_that_mixture_meV_per_atom": 108}, "notes_on_the_results": {"notes": ["The crystal's relaxation began in space group C2/c with 16 atoms in the primitive cell, and didn't keep that symmetry.", "Through its 5 O, Pb shares edges with 1 Pb and 2 Np, and corners with 4 Mn and 2 Np. Through its 4 O, Mn shares corners with 4 Pb and 4 Np. Through its 6 O, Np1 shares corners with 4 Pb, 4 Mn and 2 Np (Np–O–Np 137°). Through its 6 O, Np2 shares edges with 4 Pb, and corners with 4 Mn and 2 Np (Np–O–Np 137°).", "The gap depends on the magnetic order: on the k-points of the final runs in r²SCAN+U, an order with opposed spins at +6.9 meV per Mn or Np atom has a gap about 0.3 eV wider than the given order's.", "Occupations of the d and f shells' natural orbitals, out of 1 for each spin, with U = 1.7 eV on Mn and 1 eV on Np: Mn, majority 0.99 × 2, 0.98, 0.97 × 2 and minority 0.08 × 2, 0.07, 0.04 × 2; Np2, majority 1.00, 0.47, 0.35, 0.33, 0.16, 0.15, 0.13 and minority 0.30, 0.24, 0.19, 0.12, 0.11, 0.10, 0.00; Np1, majority 1.00, 0.51, 0.40, 0.25, 0.18, 0.16, 0.11 and minority 0.33, 0.24, 0.17, 0.13, 0.11, 0.08, 0.00. These 5f orbitals are found without spin–orbit coupling, which would mix them, so the real states are combinations of them.", "The electrons with a U may settle in several states, and this is the lowest that a search found in this cell. The orbitals with a U have less symmetry than the starting structure, and the atoms were free to follow. An order of f orbitals can distort a crystal far more here than it really does.", "The band gap is indirect, from a point near k = (−0.16, 0.11, 0.25) to Γ. At their nearest, the two edges' k-points lie 0.25 Å⁻¹ apart. Both edges of the gap belong to the majority spin. The least direct gap within one spin lies at a point near k = (0.13, 0, −0.13). Here k is in the reciprocal axes of the conventional cell."]}, "run_times": {"relaxation_and_ground_state": ["The learned potential PET-OMat, first guess at the structure, which DFT may not use (16 atoms): 15 s on 4 vCPUs (AMD EPYC).", "r²SCAN+U single point, 16 runs (16 atoms, spin-polarised): from 36 s (30 k-points, light settings) to 98 s (36 k-points, light settings) on 4 vCPUs (Intel Xeon), summing to 17 min.", "r²SCAN+U single point, 62 runs (spin-polarised): from 21 s (32 atoms, 18 k-points, light settings) to 5.2 min (64 atoms, 40 k-points) on 16 vCPUs, summing to 66 min.", "r²SCAN+U search for the lowest filling of the orbitals, 3 runs (spin-polarised, light settings): from 75 s (32 atoms, 6 k-points) to 6.9 min (16 atoms, 12 k-points) on 4 vCPUs (Intel Xeon), summing to 11 min.", "r²SCAN+U relaxation, 9 runs (spin-polarised): from 92 s (16 atoms, 36 k-points, 10 steps) to 43 min (64 atoms, 12 k-points, 19 steps) on 16 vCPUs (Intel Xeon), summing to 1.8 h.", "r²SCAN+U single point with band energies, 3 runs (16 atoms, spin-polarised): from 35 s (36 k-points, bands at 17 k-points) to 2.1 min (168 k-points, bands at 156 k-points) on 16 vCPUs (Intel Xeon), summing to 4.7 min.", "r²SCAN+U+SOC single point with band energies, 2 runs (16 atoms, 36 k-points): 2.8 min (bands at 17 k-points) and 15 min (with a search for the band edges over many further k-points) on 16 vCPUs (Intel Xeon).", "Together these used 54 vCPU-hours."]}}